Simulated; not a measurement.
{"material": "P4/mbm V₃B₂(100) on P6₃/mmc Ti(10-10)", "family": "joints between two conductors", "design": {"substrate": "Ti", "film": "V3B2", "fit": 1}, "method": "One abrupt interface between two stoichiometric slabs in vacuum, at 0 K, with the film strained to the substrate. Indices are on the axes of each space group's standard setting. Each crystal was relaxed beforehand in r²SCAN+rVV10 in VASP. The learned potential PET-MAD ranked its faces and endings, and with D3 chose the arrangement, and but for magnetic metals and some other magnets set the film's thinning and inner displacements and each slab's far face, which DFT holds as they are. r²SCAN+rVV10 in our DFT code (PAW, 480 eV, dipole correction) relaxed up to 6 Å on each side of the interface, and the same atoms of each slab alone, for up to three pairs of endings. The values are those of the pair with the highest work of separation less the cost of its two cuts, which is the potential's less what the bare slabs gain in DFT.", "check_against_measurements": {"summary": "The works were compared with published values for 30 pairs. The 6 pairs of solid elements, whose values rest on estimated surface energies, were 0.27 J/m² off (root mean square), but the 24 of a metal on a carbide, nitride or boride, mostly measured as liquid drops and then raised by 28% (the median by which the solid metals' calculated surface energies exceed their liquids' measured surface tensions), were 1.3 J/m² too high on average, and their differences hardly beat predicting none (1.15 against 1.26 J/m²). The work functions of 41 faces, nearly all of elements, were 0.31 eV off, and 0.11 eV too low on average. Works between other compounds, and the distance, are unchecked. About a fifth of the library was added after this comparison: most of its magnets, ordered alloys and semimetals, every crystal of over 24 atoms, and those with Pr, Nd or a noble gas.", "properties": {"work of separation": {"bar": "missed, with an error in a change of 1.18 J/m², against a bar of 0.45 and 1.44 for predicting no change", "least_change_taken_as_resolved": "1.45 J/m²"}, "contact potential": {"bar": "missed, with an error in a change of 0.41 eV, against a bar of 0.30 and 0.82 for predicting no change", "least_change_taken_as_resolved": "0.45 eV"}}}, "warnings": ["Nothing tests how far the two crystals would react in time, or whether this interface could be grown. Other faces, endings or oxygen contents can give very different values."], "substrate": {"formula": "Ti", "space_group": "P6_3/mmc", "lattice_lengths_A": [2.93, 2.93, 4.638], "face": "(10-10)", "cells_in_the_ending": 1, "outer_planes_before_relaxing": "Ti, Ti at 0.8 Å, Ti at 2.5 Å", "bare_work_function_eV": 3.97}, "film": {"formula": "V3B2", "space_group": "P4/mbm", "lattice_lengths_A": [5.698, 5.698, 3.003], "face": "(100)", "cells_in_the_ending": 1, "outer_planes_before_relaxing": "V, B at 0.4 Å, V at 1.0 Å, B at 1.6 Å", "on_the_relaxed_bare_face": "each element's outermost atom lies at a depth of 0.0 Å for V and 0.4 Å for B", "note": "The lattice lengths are the unstrained crystal's, and the bare levels the strained film's.", "bare_work_function_eV": 4.18}, "fit": "3 cells of V₃B₂(100) on 4 of Ti(10-10), with [010] along [1-210], in 54.4 Å² and 100 atoms; the film is strained by +3.0% and +2.8% in the plane and −0.9% along its normal", "values": {"work_of_separation_J_per_m2": 5.33, "shortest_distance_across_A": 2.23, "contact_potential_eV": 0.22}, "standard_errors": {"work_of_separation_J_per_m2": 0.12, "contact_potential_eV": 0.28, "shortest_distance_across_A": 0.02}, "definitions": {"work_of_separation_J_per_m2": "The energy to part the interface into two relaxed slabs, with the film still strained.", "shortest_distance_across_A": "The shortest distance between an atom of the substrate and one of the film.", "contact_potential_eV": "The film's work function less the substrate's, on the bare faces that join.", "standard_errors": "Rough allowances for tied endings, a field in a slab, charge in r²SCAN's bands or a semimetal's gap on the k-mesh. They aren't statistical, and leave out the method's own error."}, "search": ["the learned potential PET-MAD, with D3's dispersion, relaxed 30 placings of 3 pairs of endings, and has a work of separation of 5.76 J/m² for this one", "Ti ends, before relaxing and in one cell of its face, in Ti, Ti at 0.8 Å, Ti at 2.5 Å", "V₃B₂ ends, before relaxing and in one cell of its face, in V, B at 0.4 Å, V at 1.0 Å, B at 1.6 Å"], "other_endings": ["in the same DFT with V₃B₂ ending in V, B at 0.6 Å, V at 1.0 Å, V at 1.8 Å, which ranks 0.11 J/m² behind: contact potential −0.34 eV and work of separation 5.16 J/m², with a bare work function of 3.62 eV for V₃B₂ and B–Ti nearest across (its joined cell's furthest atom, of Ti, moved 0.92 Å)", "in the same DFT with V₃B₂ ending in B, V at 0.4 Å, V at 1.2 Å, B at 1.6 Å, which ranks 0.20 J/m² behind: contact potential +0.76 eV and work of separation 5.08 J/m², with a bare work function of 4.72 eV for V₃B₂ and B–Ti nearest across (its joined cell's furthest atom, of Ti, moved 1.11 Å)", "another pair of endings ties with the first, in this ranking or in the potential's alone, so its values could have come first"], "bonding": "shortest distance across 2.23 Å (B–Ti, the film's atom first); contacts within 1.17 times their covalent radii and 0.7 Å of both atoms' shortest: B–Ti 16.6 per nm² at 2.23–2.62 Å, V–Ti 33.1 per nm² at 2.46–3.19 Å", "structure": {"cell_A": [[5.86, 0.0, 0.0], [0.0, 9.275, 0.0], [0.0, 0.0, 35.84]], "symbols": "Ti Ti Ti Ti Ti Ti Ti Ti Ti Ti Ti Ti Ti Ti Ti Ti Ti Ti Ti Ti Ti Ti Ti Ti Ti Ti Ti Ti Ti Ti Ti Ti Ti Ti Ti Ti Ti Ti Ti Ti V B V B V V B V B V V B V B V V B V B V V B V B V V B V B V V B V B V V B V B V V B V B V V B V B V V B V B V V B V B V", "substrate_atoms": 40, "positions_from_the_learned_potential_A": [[2.92, 3.48, 6.81], [1.46, 1.16, 7.61], [1.46, 3.48, 9.19], [5.86, 1.16, 10.01], [2.93, 3.48, 11.7], [1.46, 1.16, 12.55], [1.53, 3.47, 14.17], [5.66, 1.08, 15.13], [3.25, 3.47, 16.74], [1.57, 0.69, 16.95], [2.92, 8.12, 6.81], [1.46, 5.8, 7.61], [1.46, 8.12, 9.19], [5.86, 5.8, 10.01], [2.93, 8.12, 11.7], [1.46, 5.8, 12.55], [1.48, 8.11, 14.48], [5.67, 5.87, 15.13], [3.48, 8.13, 16.57], [1.59, 6.26, 16.95], [5.85, 3.48, 6.81], [4.39, 1.16, 7.61], [4.39, 3.48, 9.19], [2.93, 1.16, 10.01], [5.86, 3.48, 11.7], [4.39, 1.16, 12.55], [4.6, 3.48, 14.29], [3.0, 1.27, 14.9], [0.73, 3.48, 16.72], [4.97, 1.73, 17.87], [5.85, 8.12, 6.81], [4.39, 5.8, 7.61], [4.39, 8.12, 9.19], [2.93, 5.8, 10.01], [5.86, 8.12, 11.7], [4.39, 5.8, 12.55], [4.34, 8.11, 14.07], [3.0, 5.68, 14.9], [5.58, 8.11, 17.71], [4.98, 5.21, 17.87], [4.84, 8.11, 29.03], [3.4, 6.56, 28.67], [1.04, 6.56, 28.3], [4.67, 6.56, 27.52], [2.9, 8.11, 27.17], [0.01, 8.11, 26.4], [1.66, 6.56, 26.04], [3.94, 6.56, 25.37], [0.36, 6.56, 24.76], [2.04, 8.11, 24.38], [4.97, 8.11, 23.58], [3.29, 6.56, 23.19], [1.01, 6.56, 22.59], [4.59, 6.56, 21.93], [2.94, 8.11, 21.57], [5.85, 8.11, 20.78], [1.69, 6.54, 20.44], [3.95, 6.62, 19.68], [0.45, 6.54, 19.17], [2.04, 8.11, 18.93], [4.84, 1.92, 29.03], [3.4, 0.38, 28.67], [1.04, 0.37, 28.3], [4.67, 0.38, 27.52], [2.9, 1.93, 27.17], [0.01, 1.93, 26.4], [1.66, 0.38, 26.04], [3.94, 0.38, 25.37], [0.36, 0.38, 24.76], [2.04, 1.93, 24.38], [4.97, 1.92, 23.58], [3.29, 0.38, 23.19], [1.01, 0.38, 22.59], [4.59, 0.38, 21.93], [2.91, 1.93, 21.58], [5.81, 1.92, 20.77], [1.69, 0.4, 20.43], [3.95, 0.32, 19.68], [0.45, 0.4, 19.18], [2.04, 2.0, 18.92], [4.84, 5.02, 29.03], [3.4, 3.47, 28.67], [1.04, 3.47, 28.3], [4.67, 3.47, 27.52], [2.9, 5.02, 27.17], [0.01, 5.02, 26.4], [1.66, 3.47, 26.04], [3.94, 3.47, 25.37], [0.36, 3.47, 24.76], [2.04, 5.02, 24.38], [4.97, 5.02, 23.58], [3.28, 3.47, 23.2], [1.0, 3.47, 22.59], [4.58, 3.47, 21.94], [2.92, 5.02, 21.58], [5.81, 5.02, 20.77], [1.63, 3.47, 20.44], [3.93, 3.47, 19.7], [0.35, 3.47, 19.13], [2.04, 4.94, 18.92]], "relaxed_positions_A": [[2.92, 3.48, 6.81], [1.46, 1.16, 7.61], [1.46, 3.48, 9.19], [5.86, 1.16, 10.01], [2.93, 3.48, 11.7], [1.46, 1.16, 12.55], [1.44, 3.49, 14.16], [5.57, 1.23, 15.1], [3.27, 3.38, 16.78], [1.27, 0.55, 16.92], [2.92, 8.12, 6.81], [1.46, 5.8, 7.61], [1.46, 8.12, 9.19], [5.86, 5.8, 10.01], [2.93, 8.12, 11.7], [1.46, 5.8, 12.55], [1.47, 8.13, 14.43], [5.78, 5.85, 15.19], [3.51, 8.79, 16.73], [1.89, 6.38, 17.08], [5.85, 3.48, 6.81], [4.39, 1.16, 7.61], [4.39, 3.48, 9.19], [2.93, 1.16, 10.01], [5.86, 3.48, 11.7], [4.39, 1.16, 12.55], [4.51, 3.54, 14.21], [2.93, 1.3, 14.91], [0.74, 3.49, 16.76], [5.0, 1.71, 18.02], [5.85, 8.12, 6.81], [4.39, 5.8, 7.61], [4.39, 8.12, 9.19], [2.93, 5.8, 10.01], [5.86, 8.12, 11.7], [4.39, 5.8, 12.55], [4.34, 8.11, 14.18], [2.95, 5.64, 14.93], [5.47, 7.89, 17.85], [5.0, 5.1, 17.98], [4.87, 8.01, 29.14], [3.43, 6.47, 28.78], [1.07, 6.46, 28.41], [4.7, 6.47, 27.63], [2.94, 8.01, 27.28], [0.04, 8.01, 26.51], [1.69, 6.47, 26.14], [3.97, 6.47, 25.47], [0.39, 6.47, 24.87], [2.07, 8.01, 24.49], [5.0, 8.01, 23.68], [3.32, 6.47, 23.29], [1.04, 6.46, 22.69], [4.61, 6.46, 22.03], [2.97, 8.02, 21.66], [5.88, 8.01, 20.88], [1.73, 6.45, 20.52], [3.99, 6.5, 19.79], [0.48, 6.43, 19.29], [2.06, 8.05, 19.01], [4.87, 1.83, 29.14], [3.43, 0.28, 28.78], [1.07, 0.28, 28.41], [4.7, 0.28, 27.63], [2.94, 1.83, 27.28], [0.04, 1.83, 26.51], [1.69, 0.28, 26.14], [3.97, 0.28, 25.47], [0.39, 0.28, 24.87], [2.07, 1.83, 24.49], [5.0, 1.83, 23.68], [3.32, 0.29, 23.29], [1.04, 0.29, 22.68], [4.62, 0.29, 22.04], [2.95, 1.83, 21.67], [5.85, 1.83, 20.87], [1.71, 0.32, 20.5], [3.99, 0.24, 19.8], [0.45, 0.29, 19.25], [2.06, 1.89, 18.93], [4.87, 4.92, 29.14], [3.43, 3.38, 28.78], [1.07, 3.37, 28.41], [4.7, 3.38, 27.63], [2.94, 4.92, 27.28], [0.04, 4.92, 26.51], [1.69, 3.38, 26.14], [3.97, 3.37, 25.47], [0.39, 3.38, 24.87], [2.07, 4.92, 24.49], [5.0, 4.92, 23.68], [3.31, 3.37, 23.3], [1.03, 3.37, 22.69], [4.61, 3.37, 22.04], [2.95, 4.91, 21.67], [5.85, 4.92, 20.89], [1.66, 3.36, 20.52], [3.95, 3.38, 19.82], [0.39, 3.38, 19.22], [2.06, 4.83, 18.99]], "largest_force_eV_per_A": 0.035}, "run_times": ["structure search with the learned potential PET-MAD and D3 (100 atoms): 238 s on 16 vCPUs (AMD EPYC).", "r²SCAN+rVV10 relaxation of a slab in our DFT code, 7 runs (40 to 100 atoms): 37 to 570 s each on 16 vCPUs (AMD EPYC).", "r²SCAN+rVV10 single point of a slab in our DFT code, 7 runs (40 to 100 atoms): 29 to 310 s each on 16 vCPUs (AMD EPYC, Intel Xeon)."]}